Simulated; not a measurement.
{"material": "amorphous Ti₆₃Bi₁₅Si₁₃Nb₉ oxide", "family": "optical oxide films and glasses", "design": {"base": "Ti", "second": "Si", "second_percent": 13, "third": "Nb", "third_percent": 9, "fourth": "Bi", "fourth_percent": 15}, "nominal_atomic_percent": {"Bi": 5.05, "Nb": 3.03, "O": 66.33, "Si": 4.38, "Ti": 21.21}, "method": "One cell of this glass, which learned potentials quenched from the melt and DFT then relaxed. One cell's values scatter about the glass's. Springs kept the hot anions from pairing. So fast a quench leaves more disorder than a real glass has, and the composition may really crystallise or unmix. VASP then calculated the cells in r²SCAN+rVV10 at one k-point, without spin. A cell counts as relaxed if no force is over 0.15 eV/Å. A learned potential proposes how the ions follow a strain or a field, and directions in which it slides are pinned. That can leave one cell's modulus a fifth too high. The moduli are Voigt's averages, an upper bound. Neighbours are counted within 1.32 times the cation's usual distance to its three nearest anions, and their means are over the cations. The mean bond length averages each kind of bond's median. The formation energy is from the elements' crystals and molecules, whose runs had their own cutoff and k-meshes, with no correction. The electrons' responses are plain r²SCAN's. ε∞ and the Born charges are from our DFT code, by perturbation theory on a 3×3×3 mesh, and the ions' part of κ from its r²SCAN+rVV10 forces at one k-point. For the charges and the ions' part, our DFT code first relaxed each cell's atoms and volume again, in r²SCAN+rVV10. ε∞, the other values and any relaxed structure shown are of the cells as VASP had relaxed them. The spectrum is VASP's, of independent electrons on a 2×2×2 mesh, with the empty bands raised by HSE06's shift. Tauc's line is fitted where α is 30,000 to 200,000 per cm, and no gap is given where it ends well below the cells' lowest transitions. The index is at 633 nm, from our DFT code's ε∞, with that spectrum's dispersion.", "check_against_measurements": {"summary": "Against measurements on dense films and bulk glasses of oxides and oxynitrides, this method's mean error, and its root-mean-square error in a change, were: density 1% low and 5% (45 cases); Young's modulus 18% low and 21% (29 cases); index 1% high and 3% (34 cases); dielectric constant κ 3% low and 37% (76 cases); Tauc gap 13% low and 23% (31 cases, and 1 with no value). Over amorphous materials of all sorts, they were 1% high and 2% for 50 bond lengths, and 1% high and 13% for 53 coordination numbers. No formation energy or thermal conductivity was compared. Those cases had ε∞, the Born charges and the forces from VASP, so the index and κ with our DFT code's haven't been compared with measurements.", "properties": {"density": {"bar": "met", "least_change_taken_as_resolved": "12%"}, "Young's modulus": {"bar": "missed, with an error in a change of 21% (23% among films), against a bar of 11% and 64% for predicting no change", "least_change_taken_as_resolved": "26%"}, "refractive index": {"bar": "missed, with an error in a change of 4.1% among films, against a bar of 3.5% and 19% for predicting no change", "least_change_taken_as_resolved": "7%"}, "dielectric constant κ": {"bar": "missed, with an error in a change of 37% (45% among films), against a bar of 15% and 90% for predicting no change", "least_change_taken_as_resolved": "57%"}, "Tauc gap": {"bar": "missed, with an error in a change of 23%, against a bar of 9% and 39% for predicting no change", "least_change_taken_as_resolved": "26%"}, "mean bond length": {"bar": "missed, with an error in a change of 2.7% among films, against a bar of 2% and 22% for predicting no change", "least_change_taken_as_resolved": "4%"}, "mean coordination number": {"bar": "missed, with an error in a change of 13% (15% among films), against a bar of 10% and 69% for predicting no change", "least_change_taken_as_resolved": "17%"}}}, "atoms_in_the_cell": {"Bi": 5, "Nb": 3, "O": 65, "Si": 4, "Ti": 21}, "density_g_per_cm3": 4.827, "youngs_modulus_gpa": 108.46, "mean_coordination": 5.667, "mean_bond_length_angstrom": 1.999, "formation_energy_ev_per_atom": -2.955, "static_dielectric_constant": 33.096, "refractive_index": 2.343, "tauc_gap_ev": 3.929, "bulk_modulus_gpa": 74.535, "shear_modulus_gpa": 43.126, "electronic_dielectric_constant": 5.176, "hse06_gap_between_levels_at_gamma_ev": 3.927, "failures": [], "structure_from_the_learned_potential": {"cubic_cell_side_angstrom": 10.665, "positions_angstrom": {"Bi": [[8.264, 3.765, 0.962], [1.933, 1.562, 5.005], [3.726, 5.165, 5.819], [6.169, 6.803, 3.24], [6.373, 8.603, 10.595]], "Nb": [[3.977, 9.194, 5.273], [7.682, 9.995, 2.857], [0.585, 4.28, 2.986]], "O": [[7.933, 2.385, 5.53], [4.144, 4.516, 1.072], [5.938, 0.29, 9.597], [2.752, 2.494, 10.29], [5.998, 6.601, 0.831], [4.674, 4.909, 3.802], [0.336, 1.578, 9.473], [3.988, 1.345, 8.021], [1.333, 3.252, 1.744], [10.512, 1.561, 4.948], [9.447, 3.225, 8.254], [9.427, 3.522, 3.141], [6.433, 7.358, 8.773], [3.468, 3.689, 8.02], [2.325, 10.335, 8.858], [7.008, 0.237, 4.264], [4.588, 8.989, 7.412], [7.184, 0.177, 1.173], [8.303, 1.562, 9.958], [6.312, 2.761, 3.804], [1.483, 8.097, 9.59], [10.213, 6.523, 9.831], [4.722, 3.048, 5.932], [7.733, 5.089, 9.962], [1.619, 3.716, 4.459], [3.89, 2.279, 2.616], [8.139, 7.697, 6.655], [7.007, 4.596, 2.427], [9.608, 4.176, 5.584], [5.444, 6.032, 6.886], [8.653, 9.219, 9.285], [6.322, 8.792, 2.295], [7.62, 5.529, 4.808], [3.391, 9.438, 3.571], [1.342, 1.968, 7.058], [2.261, 9.714, 6.12], [6.202, 1.612, 7.173], [3.064, 7.315, 4.921], [7.896, 5.313, 7.531], [4.794, 0.245, 5.584], [9.467, 10.582, 2.481], [3.324, 0.182, 0.691], [3.942, 7.028, 2.385], [10.172, 6.937, 4.995], [5.876, 3.626, 8.464], [2.177, 7.088, 7.438], [10.066, 8.104, 1.083], [0.48, 10.128, 0.133], [10.63, 8.931, 7.871], [10.336, 5.907, 7.494], [9.264, 0.835, 7.529], [4.438, 5.602, 9.477], [8.511, 8.343, 3.57], [6.967, 9.761, 7.246], [10.112, 5.273, 1.453], [5.61, 8.112, 5.138], [6.325, 2.57, 0.643], [1.37, 4.503, 8.929], [1.458, 0.7, 2.504], [4.148, 8.292, 10.492], [2.155, 5.953, 0.038], [1.906, 8.486, 1.495], [9.606, 9.568, 5.57], [0.586, 8.786, 3.604], [1.353, 6.114, 2.775]], "Si": [[9.899, 8.434, 4.446], [9.513, 1.7, 8.896], [4.818, 2.733, 7.569], [6.84, 1.193, 10.634]], "Ti": [[9.173, 5.052, 8.737], [4.217, 6.394, 0.621], [2.646, 1.701, 1.464], [5.386, 0.001, 7.789], [0.533, 6.61, 1.0], [8.85, 9.453, 7.24], [5.09, 3.719, 2.494], [1.148, 6.29, 8.742], [2.641, 9.349, 10.637], [9.067, 5.953, 6.047], [2.469, 7.715, 3.239], [6.259, 7.85, 6.988], [7.932, 3.847, 4.207], [6.158, 5.392, 8.675], [9.644, 2.394, 6.226], [6.134, 1.622, 5.257], [10.243, 8.728, 9.944], [0.41, 9.918, 1.989], [3.007, 4.274, 9.776], [1.779, 8.895, 7.69], [2.048, 1.549, 8.672]]}}, "structure_relaxed_by_dft": {"cubic_cell_side_angstrom": 10.619, "positions_angstrom": {"Bi": [[8.275, 3.74, 0.95], [1.981, 1.502, 4.926], [3.676, 5.095, 5.749], [6.176, 6.751, 3.234], [6.371, 8.604, 10.553]], "Nb": [[3.965, 9.141, 5.248], [7.649, 9.952, 2.863], [0.58, 4.263, 3.016]], "O": [[7.934, 2.394, 5.539], [4.109, 4.478, 1.047], [5.856, 0.294, 9.58], [2.731, 2.461, 10.231], [5.983, 6.558, 0.811], [4.685, 4.868, 3.756], [0.31, 1.571, 9.432], [3.929, 1.324, 7.94], [1.324, 3.27, 1.739], [10.483, 1.524, 4.84], [9.398, 3.229, 8.234], [9.386, 3.453, 3.101], [6.404, 7.316, 8.739], [3.399, 3.647, 7.984], [2.299, 10.316, 8.817], [7.032, 0.208, 4.318], [4.538, 8.921, 7.363], [7.151, 0.193, 1.181], [8.217, 1.568, 9.896], [6.308, 2.72, 3.782], [1.472, 8.071, 9.557], [10.162, 6.532, 9.792], [4.709, 3.043, 5.908], [7.702, 5.086, 9.928], [1.694, 3.696, 4.432], [3.885, 2.25, 2.622], [8.118, 7.669, 6.626], [6.997, 4.565, 2.408], [9.647, 4.152, 5.527], [5.424, 5.987, 6.856], [8.59, 9.206, 9.265], [6.28, 8.763, 2.284], [7.611, 5.479, 4.801], [3.375, 9.418, 3.545], [1.226, 1.974, 6.979], [2.238, 9.705, 6.084], [6.17, 1.604, 7.178], [3.066, 7.293, 4.903], [7.861, 5.278, 7.493], [4.792, 0.238, 5.566], [9.432, 10.539, 2.462], [3.322, 0.181, 0.716], [3.933, 6.992, 2.366], [10.162, 6.91, 4.985], [5.818, 3.594, 8.482], [2.171, 7.067, 7.411], [10.005, 8.1, 1.096], [0.502, 10.1, 0.136], [10.571, 8.911, 7.85], [10.3, 5.888, 7.469], [9.218, 0.834, 7.475], [4.381, 5.587, 9.414], [8.491, 8.295, 3.542], [6.913, 9.714, 7.223], [10.032, 5.271, 1.481], [5.617, 8.088, 5.108], [6.262, 2.58, 0.682], [1.322, 4.463, 8.928], [1.47, 0.739, 2.541], [4.132, 8.259, 10.437], [2.124, 5.933, 0.047], [1.894, 8.454, 1.486], [9.578, 9.545, 5.542], [0.609, 8.762, 3.59], [1.333, 6.098, 2.783]], "Si": [[9.875, 8.401, 4.429], [9.437, 1.7, 8.848], [4.782, 2.717, 7.546], [6.766, 1.206, 10.602]], "Ti": [[9.139, 5.038, 8.706], [4.214, 6.385, 0.591], [2.64, 1.715, 1.454], [5.331, 10.608, 7.747], [0.514, 6.601, 1.018], [8.796, 9.404, 7.195], [5.098, 3.674, 2.434], [1.158, 6.265, 8.724], [2.628, 9.331, 10.577], [9.051, 5.912, 6.018], [2.47, 7.693, 3.214], [6.218, 7.792, 6.95], [7.918, 3.794, 4.193], [6.133, 5.366, 8.639], [9.72, 2.353, 6.171], [6.163, 1.614, 5.256], [10.188, 8.698, 9.903], [0.426, 9.899, 1.988], [2.979, 4.26, 9.758], [1.767, 8.874, 7.645], [1.996, 1.583, 8.597]]}}, "run_times": ["r²SCAN response to a field in our DFT code, 8 runs (98 to 101 atoms): 29 to 36 s each on one H100.", "r²SCAN+rVV10 relaxation in our DFT code, 4 runs (98 to 101 atoms): 49 to 175 s each on 8 vCPUs (AMD EPYC, Intel Xeon).", "r²SCAN+rVV10 force constants in our DFT code, along moves proposed by the learned potential PET-MAD-S 1.6, 4 runs (98 to 101 atoms): 170 to 213 s each on 8 vCPUs (AMD EPYC, Intel Xeon)."]}